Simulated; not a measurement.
{"formula": "AgZn2InS4", "space_group": "I-42m", "property": "spin–orbit splittings at the band edges", "method": {"name": "r²SCAN with spin–orbit coupling", "program": "dft", "known_error": "In our tests on 11 semiconductors with no atom heavier than tellurium, r²SCAN's split-off energies were typically 5% under the measured ones (in Carrier and Wei, arXiv:cond-mat/0403409), while its gaps are usually too narrow, and its spin splittings have had only one test against measurement (Sakano et al., arXiv:1205.3005)."}, "notes": ["The bands, and so the gap, were made self-consistent with spin–orbit coupling, with no atom moved.", "The remaining notes are on the crystal's structure and ground state.", "r²SCAN puts Cu's and Ag's filled d levels too high, so such a compound's gap is typically 0.6 to 1.1 eV too narrow, and can close."], "values": {"r²SCAN_gap_without_the_coupling_eV": 1.52, "r²SCAN_gap_with_the_coupling_eV": 1.51, "valence_top_at": "Γ", "conduction_bottom_at": "Γ", "valence_spin_splitting_meV": 0, "valence_spin_splitting_coefficient_α_eV_Å": "under 0.05", "conduction_spin_splitting_meV": 0, "conduction_spin_splitting_coefficient_α_eV_Å": "under 0.05"}, "measured": ["Measured on Ag0.5In0.5ZnS2 (alloy): optical gap 1.95 eV (solid solution of ZnS and AgInS2)."], "structure": {"cell": {"a": 5.587, "c": 11.234}, "sites": [["Ag", "2a", 0, 0, 0], ["Zn", "4d", 0, 0.5, 0.25], ["In", "2b", 0, 0, 0.5], ["S", "8i", 0.2455, 0.2455, 0.3636]], "relaxed_in": "r²SCAN", "starting_structure": "a calculated one, made by putting other elements into a structure from the Materials Project or the Crystallography Open Database and relaxing it with the learned potential PET-OMat"}, "ground_state": {"method": "r²SCAN", "program": "dft", "energy_above_hull_meV_per_atom": 18, "magnetic_order": "none"}, "notes_on_the_results": {"notes": ["Without the coupling, the valence edge at Γ has three levels within 175 meV. With it, the second pair of levels there lies 13 meV lower than the first, and the third 182 meV lower. The closest fit to one threefold level has a split-off energy of 19 meV. That doesn't count as a value, since unrelated levels can fit so small an energy by chance.", "Without the coupling, the conduction edge isn't a threefold level that lies clear of the other bands, so it gets no split-off energy.", "Spins at the valence edge: the band's two branches lie within 1 meV of each other. Near Γ they have no splitting that is linear in k, or one with a coefficient under 0.05 eV Å.", "Spins at the conduction edge: the band's two branches lie within 1 meV of each other. Near Γ they have no splitting that is linear in k, or one with a coefficient under 0.05 eV Å."]}, "run_times": {"this_property": ["r²SCAN+SOC single point with band energies (8 atoms, 75 k-points, with a search for the band edges): 53 s on 16 vCPUs (Intel Xeon)."]}}